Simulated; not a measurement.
{"formula": "RbLiNpBr6", "space_group": "P-31c", "property": "band gap", "method": {"name": "HSE06, without phonons or spin–orbit coupling", "program": "dft", "known_error": "We have no test on such magnets, and in our tests on four magnetic dioxides of actinides HSE06 missed the measured gap by 0.3 eV on average."}, "notes": ["Whether the gap is direct is judged in the zone of the magnetic cell, which is twice as large as the crystal's primitive cell and folds its bands.", "Spin–orbit coupling, which is left out, splits a partly filled f shell, and may change this gap markedly.", "The remaining notes are on the crystal's structure and ground state.", "A partly filled 5f shell has several states in r²SCAN, and a calculation can end in one that is up to 0.1 eV per atom above the lowest, with another gap and another ranking of the magnetic orders.", "The ground state's moments on neptunium are the spins alone, without the orbital moments that spin–orbit coupling brings. The real moments on neptunium, and their order, may be quite different, or they may vanish.", "r²SCAN puts the filled 5f levels of neptunium too high and the empty ones too low, so the real gap may be much wider than r²SCAN's, as it was by 1.5 to 2 eV in our tests of three dioxides.", "r²SCAN+rVV10 can choose the wrong magnetic order, or give one to a crystal that really has none."], "caution": "The crystal's structure or ground state is in some doubt; see the notes after the results.", "values": {"band_gap_eV": 3.25, "gap_type": "indirect, but nearly direct", "least_direct_gap_eV": 3.27, "band_gap_with_spin_orbit_eV": null}, "structure": {"cell": {"a": 7.074, "c": 14.901}, "sites": [["Rb", "2b", 0, 0, 0], ["Li", "2c", "1/3", "2/3", 0.25], ["Np", "2d", "2/3", "1/3", 0.25], ["Br", "12i", -0.003, 0.3656, 0.6434]], "relaxed_in": "r²SCAN+rVV10", "starting_structure": "a calculated one from the Alexandria database"}, "ground_state": {"method": "r²SCAN+rVV10", "program": "dft", "energy_above_hull_meV_per_atom": 34, "band_gap_eV": 1.75, "band_gap_with_spin_orbit_eV": 1.56, "magnetic_order": "antiferromagnetic", "kind_of_order_is_decided_in_this_method": false}, "notes_on_the_results": {"notes": ["HSE06 with spin–orbit coupling isn't set up here for magnets. The change that the coupling makes in r²SCAN+rVV10 would leave a gap of 3.05 eV, but what it does to this partly filled shell there needn't hold in HSE06.", "The remaining notes are on the crystal's structure and ground state.", "The magnetic order is undecided, since the states that were compared may fill their orbitals differently.", "The ground state's band edges weren't searched for again with spin–orbit coupling, so its gap with that may be too wide."]}, "run_times": {"this_property": ["HSE06 single point with band energies, 2 runs (36 atoms, 9 k-points, bands at 8 k-points, spin-polarised): 3.0 to 3.5 h each on 32 vCPUs (Intel Xeon).", "PBEsol+U single point, 2 runs (36 atoms, 4 k-points, spin-polarised): 97 s to 3.0 min each on 4 vCPUs (Intel Xeon).", "PBEsol+U single point (36 atoms, 4 k-points, spin-polarised): 3.6 min on 16 vCPUs (Intel Xeon).", "PBEsol+U search for the lowest filling of the orbitals (36 atoms, 4 k-points, spin-polarised, light settings): 8.4 min on 16 vCPUs (Intel Xeon).", "Together these used 213 vCPU-hours."]}}